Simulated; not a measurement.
{"material": "amorphous SiO₂/largely crystalline HfO₂ with an oxide layer of 75% Zr and 25% Ge", "family": "dipole layers between amorphous silica and largely crystalline hafnia", "design": {"dopant": "Zr", "codopant": "Ge", "share": 25}, "added_cations_1e14_per_cm2": {"Ge": 1.81, "Zr": 5.44}, "method": "Learned potentials made this structure. NEP89 quenched the two films, and PET-MAD relaxed them, and then, with every mass set to 25 u, melted the middle of the stack at 5000 K, held it at 3200 K for 4.5 ps, cooled it to 1400 K in 9 ps and then to 100 K, and relaxed it. r²SCAN at 500 eV (PAW, Γ point, dipole correction) then relaxed it for up to 12 steps, towards 0.12 eV/Å. Atoms tagged 0 stayed where the potentials put them, and those tagged 2 moved as one body. The undoped stacks' and crystalline oxides' values were calculated beforehand in the DFT code, with the same PAW files. A threshold shift is the vacuum step of a blank, which is the same stack with a layer of HfO₂, less this stack's.", "check_against_measurements": "This method missed its check: for six elements, differences between mean shifts were 0.32 V off, where 0.25 was allowed and predicting no change gives 0.44. That supports a large change's direction, and not its size. The other quantities are unchecked. No measured shift was compared for Ge. No measured shift was compared for Zr.", "limits": "There is no silicon channel, gate metal or fixed charge, and the layer was put at the interface by hand. The potentials have no explicit long-range electrostatics. PET-MAD's energies favour large dipoles more than r²SCAN's do, so it probably exaggerates differences between layers. The slab's free faces can set its gap. The melt's height is fixed by an assumed volume for each oxide, which the added thickness mostly repeats.", "note": "This is one small glass. Its step scatters from glass to glass by 0.6 to 1.2 V, depending on the layer, so only the mean of many is a prediction. A state's shares are as the DFT code divides it among the atoms, and another division would give other shares.", "zero_of_the_shifts": "The blank only adds HfO₂ to HfO₂, which should shift nothing, yet its vacuum step lies 0.26 ± 0.05 V from that of the stack with no layer, for an unknown cause. So the zero of these shifts is unsure by about that much, and those from the blank were mostly more negative than the measured ones. This layer's mean shift is negative from the blank and positive from the stack with no layer, so the calculation doesn't show which way it moves a threshold.", "threshold_shift_of_all_cells_V": {"mean": -0.097, "standard_error": 0.07, "cells": 127, "mean_from_the_stack_with_no_layer": 0.168}, "r2SCAN": {"vacuum_step_hafnia_less_silica_eV": -0.845, "slab_gap_eV": 3.67, "highest_filled_state_shares": {"O": 0.94, "Si": 0.0, "Hf": 0.06, "Zr": 0.0, "Ge": 0.0}, "lowest_empty_state_shares": {"O": 0.33, "Si": 0.0, "Hf": 0.22, "Zr": 0.44, "Ge": 0.0}, "threshold_shift_V": 0.391, "largest_force_left_eV_per_angstrom": 0.099, "dopants": {"Ge": {"effective_coordination_number": 4.0, "oxygen_bond_angstrom": 1.751, "share_of_its_oxygens_on_Si": 0.25, "share_of_its_oxygens_on_Hf": 0.38}, "Zr": {"effective_coordination_number": 5.03, "oxygen_bond_angstrom": 2.078, "share_of_its_oxygens_on_Si": 0.26, "share_of_its_oxygens_on_Hf": 0.67}}, "Si_O_Si_bridges": 43, "oxygens_on_one_Si": 10, "O_O_bonds": 0}, "structure_from_the_learned_potentials": {"cell_angstrom": [10.5, 10.5, 29.0], "elements": "O O Si Si Si O O O Si O O Si O O Si O Si O Si Si O O O O O Si O Si O O O O Si O Si Si O O Si O O O O Si O O O O O O Si O O Si O O O O O O Si O Si O Si Si O O O Si Si O O O O O O O Hf O O Hf O Hf O Hf Hf O Hf O Hf Hf O O Hf O O O Hf O O O O O O Hf O O Hf O O Hf O O Hf O Hf O Hf O Hf Hf Hf O Hf O Hf O O O Hf O O O O O O O O O Hf O O Hf O Zr O Zr O O Zr O O Zr O Ge Ge O O O O O O O O O Zr Zr", "tags": "111000111001100110111010000111100000001000100111101011110011111010111000221111211121221112211211222122211221112111112111122122111212121122111112111111111111111111111111", "positions_angstrom": [[6.034, 0.706, 10.814], [9.472, 0.681, 10.53], [1.002, 6.462, 11.176], [5.177, 0.056, 6.773], [10.236, 8.836, 7.159], [8.065, 0.122, 8.472], [5.432, 2.912, 15.262], [1.878, 9.941, 10.365], [8.704, 3.588, 12.626], [1.141, 4.42, 7.552], [4.697, 5.555, 5.592], [10.454, 1.726, 11.247], [9.802, 3.184, 11.496], [2.021, 5.082, 5.188], [1.091, 3.98, 5.986], [2.035, 7.644, 11.536], [5.403, 10.25, 11.953], [6.965, 6.523, 6.736], [9.023, 9.961, 9.594], [4.816, 4.174, 9.277], [1.274, 6.108, 9.601], [5.476, 10.496, 8.336], [8.226, 6.76, 9.122], [4.266, 1.364, 6.374], [8.49, 2.088, 6.743], [3.159, 6.142, 5.718], [2.283, 10.496, 5.402], [5.2, 1.119, 9.509], [1.253, 5.286, 12.307], [1.212, 1.943, 10.262], [5.267, 4.89, 10.678], [9.384, 10.019, 6.363], [2.674, 8.983, 5.916], [4.204, 9.258, 6.493], [2.622, 1.268, 6.386], [8.585, 3.684, 6.399], [8.774, 4.814, 7.58], [2.877, 6.382, 7.305], [2.189, 0.845, 9.582], [6.706, 0.15, 6.166], [2.934, 7.616, 5.034], [1.292, 8.655, 6.747], [8.178, 7.674, 13.614], [8.154, 0.487, 6.894], [1.854, 2.555, 5.808], [8.373, 8.847, 10.555], [3.233, 4.485, 9.083], [2.391, 9.681, 13.135], [7.333, 3.798, 11.798], [9.471, 7.399, 6.966], [1.707, 5.028, 13.845], [7.084, 4.106, 5.808], [7.288, 6.476, 11.382], [9.685, 1.143, 13.976], [5.44, 2.669, 9.195], [6.688, 9.423, 12.412], [10.009, 3.853, 5.553], [5.543, 4.683, 7.956], [4.244, 9.247, 11.359], [9.933, 6.845, 11.224], [8.479, 7.236, 10.628], [1.272, 3.722, 14.832], [2.618, 9.154, 11.618], [2.164, 1.002, 7.946], [6.451, 5.156, 11.756], [2.068, 5.464, 8.368], [9.026, 4.888, 13.516], [3.675, 1.17, 10.02], [8.623, 2.338, 13.688], [8.352, 6.4, 7.598], [6.032, 5.204, 6.482], [10.206, 9.215, 8.739], [9.335, 3.281, 22.321], [1.829, 10.142, 21.703], [6.736, 4.196, 17.431], [3.32, 4.633, 13.781], [4.575, 6.65, 18.448], [1.375, 8.828, 16.426], [3.271, 8.542, 22.151], [7.448, 4.568, 20.175], [4.555, 3.638, 19.241], [8.861, 8.492, 18.796], [9.913, 8.626, 23.966], [5.819, 3.617, 21.066], [1.86, 1.547, 23.627], [3.04, 1.506, 21.965], [8.739, 1.26, 18.407], [4.95, 5.682, 21.094], [4.724, 6.063, 14.644], [4.089, 3.324, 22.117], [8.646, 1.363, 22.117], [0.792, 0.042, 19.98], [9.227, 7.518, 15.982], [6.77, 4.698, 22.862], [6.048, 10.378, 20.988], [1.132, 4.442, 17.813], [9.726, 6.976, 22.08], [7.172, 7.689, 23.892], [5.897, 6.562, 22.941], [3.813, 5.079, 16.204], [9.84, 10.117, 21.826], [1.464, 3.498, 21.828], [1.94, 8.594, 23.781], [7.686, 8.834, 20.359], [2.488, 10.407, 18.426], [0.586, 6.868, 23.541], [1.683, 6.757, 21.842], [10.04, 1.637, 20.286], [5.914, 7.228, 19.977], [10.144, 5.046, 20.387], [1.852, 4.973, 23.85], [3.934, 1.715, 18.664], [9.326, 3.339, 18.494], [7.727, 9.642, 17.594], [10.463, 3.367, 16.502], [0.224, 8.556, 19.901], [8.679, 5.185, 22.082], [2.165, 1.8, 20.076], [0.677, 3.402, 19.709], [2.307, 5.009, 20.034], [0.912, 6.655, 19.902], [2.983, 5.118, 22.142], [0.471, 3.33, 23.522], [7.53, 0.901, 19.859], [8.342, 8.485, 22.487], [9.855, 1.365, 23.809], [3.338, 8.442, 18.295], [9.219, 4.921, 16.348], [6.794, 2.138, 21.927], [7.339, 10.279, 22.485], [3.362, 4.957, 18.193], [9.876, 5.156, 23.862], [8.088, 1.967, 16.614], [5.356, 8.333, 21.704], [7.369, 6.769, 21.49], [2.909, 8.171, 20.238], [3.901, 6.709, 23.203], [4.267, 10.466, 22.389], [8.933, 10.25, 14.187], [7.292, 7.045, 18.406], [8.242, 5.067, 18.383], [5.284, 9.044, 19.094], [4.77, 1.372, 20.419], [0.647, 10.215, 23.415], [4.096, 7.772, 14.13], [3.46, 3.085, 15.328], [5.539, 1.427, 17.56], [1.272, 0.295, 16.632], [6.068, 5.433, 13.328], [6.32, 9.462, 15.128], [8.167, 6.168, 14.815], [10.488, 1.425, 15.391], [0.247, 1.132, 12.744], [3.863, 9.732, 14.512], [1.324, 6.278, 14.801], [7.546, 9.253, 13.88], [6.46, 2.638, 16.664], [4.804, 0.48, 13.276], [0.604, 1.876, 17.831], [10.061, 10.198, 18.256], [9.856, 6.677, 18.409], [2.861, 0.929, 15.525], [6.358, 6.703, 15.757], [2.016, 6.858, 18.096], [3.097, 2.952, 17.277], [4.269, 8.984, 16.583], [0.516, 6.973, 16.484], [6.236, 8.5, 16.921]]}, "structure_after_r2SCAN": {"cell_angstrom": [10.5, 10.5, 29.0], "elements": "O O Si Si Si O O O Si O O Si O O Si O Si O Si Si O O O O O Si O Si O O O O Si O Si Si O O Si O O O O Si O O O O O O Si O O Si O O O O O O Si O Si O Si Si O O O Si Si O O O O O O O Hf O O Hf O Hf O Hf Hf O Hf O Hf Hf O O Hf O O O Hf O O O O O O Hf O O Hf O O Hf O O Hf O Hf O Hf O Hf Hf Hf O Hf O Hf O O O Hf O O O O O O O O O Hf O O Hf O Zr O Zr O O Zr O O Zr O Ge Ge O O O O O O O O O Zr Zr", "tags": "111000111001100110111010000111100000001000100111101011110011111010111000221111211121221112211211222122211221112111112111122122111212121122111112111111111111111111111111", "positions_angstrom": [[6.038, 0.551, 10.797], [9.5, 0.74, 10.471], [0.91, 6.457, 11.13], [5.177, 0.056, 6.773], [10.236, 8.836, 7.159], [8.065, 0.122, 8.472], [5.329, 2.914, 15.104], [1.796, 9.999, 10.337], [8.616, 3.586, 12.56], [1.141, 4.42, 7.552], [4.697, 5.555, 5.592], [10.456, 1.834, 11.159], [9.737, 3.262, 11.42], [2.021, 5.082, 5.188], [1.091, 3.98, 5.986], [1.885, 7.67, 11.52], [5.346, 10.07, 11.881], [6.965, 6.523, 6.736], [9.039, 9.985, 9.59], [4.802, 4.172, 9.271], [1.247, 6.12, 9.57], [5.476, 10.496, 8.336], [8.152, 6.818, 9.098], [4.266, 1.364, 6.374], [8.49, 2.088, 6.743], [3.159, 6.142, 5.718], [2.283, 10.496, 5.402], [5.206, 1.096, 9.533], [1.135, 5.263, 12.235], [1.233, 2.042, 10.202], [5.204, 4.941, 10.655], [9.384, 10.019, 6.363], [2.674, 8.983, 5.916], [4.204, 9.258, 6.493], [2.622, 1.268, 6.386], [8.585, 3.684, 6.399], [8.774, 4.814, 7.58], [2.877, 6.382, 7.305], [2.184, 0.889, 9.574], [6.706, 0.15, 6.166], [2.934, 7.616, 5.034], [1.292, 8.655, 6.747], [8.273, 7.588, 13.657], [8.154, 0.487, 6.894], [1.854, 2.555, 5.808], [8.384, 8.892, 10.581], [3.218, 4.467, 9.068], [2.285, 9.736, 13.064], [7.258, 3.831, 11.73], [9.471, 7.399, 6.966], [1.553, 5.014, 13.781], [7.084, 4.106, 5.808], [7.222, 6.52, 11.367], [9.649, 1.103, 13.785], [5.439, 2.662, 9.264], [6.499, 9.071, 12.375], [10.009, 3.853, 5.553], [5.543, 4.683, 7.956], [4.122, 9.167, 11.276], [9.843, 6.805, 11.174], [8.412, 7.27, 10.606], [1.138, 3.685, 14.728], [2.503, 9.161, 11.566], [2.164, 1.002, 7.946], [6.389, 5.196, 11.727], [2.068, 5.464, 8.368], [8.856, 4.816, 13.569], [3.679, 1.144, 10.041], [8.544, 2.263, 13.523], [8.352, 6.4, 7.598], [6.032, 5.204, 6.482], [10.206, 9.215, 8.739], [9.214, 3.248, 22.155], [1.708, 10.109, 21.537], [6.818, 4.377, 17.031], [3.175, 4.663, 13.699], [4.399, 6.638, 18.298], [1.344, 8.752, 16.424], [3.151, 8.509, 21.985], [7.303, 4.524, 19.996], [4.455, 3.618, 19.094], [8.776, 8.472, 18.601], [9.793, 8.592, 23.8], [5.711, 3.564, 20.954], [1.739, 1.514, 23.462], [2.92, 1.472, 21.799], [8.521, 1.171, 18.249], [4.826, 5.653, 20.942], [4.59, 6.091, 14.563], [3.968, 3.291, 21.951], [8.526, 1.329, 21.951], [0.692, 0.015, 19.806], [9.004, 7.671, 16.177], [6.65, 4.665, 22.696], [5.926, 10.321, 20.839], [1.031, 4.332, 17.713], [9.605, 6.942, 21.914], [7.052, 7.655, 23.726], [5.776, 6.529, 22.775], [3.706, 5.061, 16.088], [9.719, 10.084, 21.66], [1.344, 3.464, 21.662], [1.82, 8.56, 23.615], [7.619, 8.821, 20.186], [2.41, 10.404, 18.28], [0.466, 6.835, 23.375], [1.562, 6.724, 21.676], [9.932, 1.592, 20.085], [5.765, 7.197, 19.799], [9.996, 4.973, 20.236], [1.732, 4.939, 23.684], [3.933, 1.693, 18.491], [9.189, 3.298, 18.308], [7.587, 9.807, 17.571], [10.276, 3.258, 16.36], [0.118, 8.526, 19.706], [8.559, 5.152, 21.916], [2.078, 1.783, 19.907], [0.568, 3.333, 19.543], [2.193, 4.992, 19.903], [0.786, 6.605, 19.782], [2.863, 5.085, 21.976], [0.351, 3.297, 23.356], [7.429, 0.925, 19.816], [8.222, 8.452, 22.322], [9.735, 1.332, 23.643], [3.162, 8.395, 18.097], [9.356, 5.093, 16.247], [6.679, 2.131, 21.87], [7.219, 10.245, 22.319], [3.216, 4.901, 18.06], [9.755, 5.123, 23.696], [8.114, 2.078, 16.378], [5.236, 8.3, 21.538], [7.241, 6.741, 21.313], [2.788, 8.162, 20.055], [3.781, 6.675, 23.037], [4.147, 10.433, 22.223], [8.939, 10.175, 13.765], [7.16, 7.061, 18.255], [8.218, 5.074, 18.322], [5.168, 9.037, 18.942], [4.689, 1.358, 20.273], [0.527, 10.182, 23.249], [3.906, 7.777, 14.07], [3.35, 3.078, 15.187], [5.671, 1.601, 17.503], [1.176, 0.239, 16.512], [5.972, 5.451, 13.289], [6.413, 9.499, 15.045], [8.019, 6.132, 14.877], [10.382, 1.318, 15.238], [0.297, 1.256, 12.647], [3.759, 9.75, 14.425], [1.114, 6.263, 14.715], [7.539, 9.151, 13.748], [6.471, 2.76, 16.431], [4.804, 0.371, 13.184], [0.529, 1.84, 17.648], [9.951, 10.194, 18.095], [9.718, 6.604, 18.38], [2.773, 0.911, 15.417], [6.202, 6.796, 15.637], [1.85, 6.771, 17.954], [3.051, 2.906, 17.134], [4.222, 9.062, 16.475], [0.316, 6.894, 16.429], [6.171, 8.581, 16.818]]}, "run_times": ["melt and quench of 2 cells with the learned potential PET-MAD, 64 runs (168 atoms): 2,061 to 4,903 s each on 4 vCPUs (AMD EPYC, Intel Xeon).", "r²SCAN relaxation, 128 runs (168 atoms): 101 to 600 s each on 16 vCPUs (AMD EPYC, Intel Xeon).", "HSE06 single point, 4 runs (168 atoms): 434 to 776 s each on 16 vCPUs (AMD EPYC, Intel Xeon)."]}